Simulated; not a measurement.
{"formula": "BeGeN2", "space_group": "Pna2_1", "property": "point defect", "of": {"defect": "O on N's site", "site": ["N", "4a", 0.0739, 0.1171, 0.366]}, "method": {"name": "HSE06 supercell at one k-point, with the atoms held where r²SCAN left them after a search in PBEsol, and corrected for its size", "program": "VASP 6.6.1, with our DFT code for the band gap and the permittivities, and pydefect 0.10.1 for the correction", "known_error": "Twenty donors' levels were 0.13 eV from measured ones on average, but the eight deeper than 0.1 eV were 0.3 off and the worst 1.2."}, "notes": ["Only the nearest neighbours are listed, so longer bonds may be left out.", "The remaining notes are on the crystal's structure and ground state.", "The gap in r²SCAN is typically 20 to 30% too narrow, by our tests."], "caution": "Some of these results are doubtful; see the notes after them.", "structure": {"cell": {"a": 5.144, "b": 5.906, "c": 4.838}, "sites": [["Be", "4a", 0.0803, 0.1251, 0], ["Ge", "4a", 0.09, 0.6246, -0.0002], ["N", "4a", 0.0739, 0.1171, 0.366], ["N", "4a", 0.0892, 0.6326, 0.3856]], "relaxed_in": "r²SCAN", "starting_structure": "a calculated one from the Materials Project"}, "values": {"host_band_gap_eV": 5.03, "stable_charges": [1, -1], "transition_levels": [{"charges": "+1/-1", "above_valence_band_eV": 3.6, "below_conduction_band_eV": 1.42}]}, "ground_state": {"method": "r²SCAN", "program": "our DFT code", "energy_above_hull_meV_per_atom": 0, "magnetic_order": "none"}, "notes_on_the_results": {"notes": ["Charges from +1 to −1 were calculated, in a supercell of 128 atoms whose images lie 11.3 Å apart. There, at one mean-value k-point, away from Γ, VASP relaxed ten defect structures with PBEsol, and then, with r²SCAN, the best at each charge that the defect held. A relaxation stops, often at its first step in the second functional, once it is predicted to gain under 4 meV more in the first or 8 meV in the second, and that gain is counted. One that runs out of steps may have up to 50 meV left. The size correction (after Kumagai and Oba) uses a static permittivity of 8.6 to 9.8 by axis. Of two sites it is on the one that is lowest at a charge of +1, by 0.05 eV in PBEsol. Its other charges were started only there, and on another site its levels may differ.", "VASP then ran HSE06 on three of the defect's structures and on the perfect cell, with the atoms held. Those are the states that were stable in r²SCAN or might become so, and the hybrid hasn't tested any other charge. The valence-band top is the perfect cell's highest level, moved by r²SCAN's step from its k-point to the true top, and the gap of 5.0 eV is HSE06's by our DFT code.", "As the Fermi level rises through the gap, the defect's charge goes from +1 to −1. (+1/−1) lies 3.60 eV above the valence-band top and 1.42 eV below the conduction-band bottom. It takes more than one electron at once (negative U), and there the charge 0 lies 0.35 eV higher.", "Counting from the valence-band top, the study from r²SCAN's energies, in the same gap, has (+1/−1) at 3.61 eV.", "At a charge of +1, it has 2 Be at 1.84 Å and 2 Ge at 1.91 to 1.95 Å, where N had 2 Be at 1.77 Å and 2 Ge at 1.85 Å. At a charge of −1, it has 2 Be at 1.59 to 1.63 Å and 1 Ge at 1.88 Å, where N had 2 Be at 1.77 Å and 2 Ge at 1.85 Å (of which 1 Ge is now 2.56 Å away), and lies 0.7 Å off the site.", "HSE06 often makes so wide a gap too narrow, by a few tenths of an eV or, in the widest, by over 2 eV, so levels may lie further from one edge or both than is given, and one just inside the true gap may be missed."]}, "run_times": {"this_property": ["Our DFT code, r²SCAN single point (16 atoms, 72 k-points): 6 s on 4 vCPUs (AMD EPYC).", "Our DFT code, HSE06 single point (16 atoms, 36 k-points): 20 s on 16 vCPUs (AMD EPYC).", "Our DFT code, r²SCAN single point with band energies (16 atoms, 128 k-points, bands at 4 k-points): 9 s on 4 vCPUs (AMD EPYC).", "Our DFT code, r²SCAN DFPT Γ-point phonons, permittivity and Born charges with their ground state (16 atoms, 72 k-points, further k-points of its own for the field's response): 29 s on 16 vCPUs (AMD EPYC).", "pydefect, finite-size charge corrections, 11 runs: 3 to 4 s each on 4 vCPUs (AMD EPYC), summing to 34 s.", "Its runs, timed or not, include those on the perfect crystal, and the semilocal search for the defect's structures."]}}